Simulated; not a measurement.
{"formula": "Er2Mo2C3", "space_group": "C2/m", "property": "surface energy and work function", "of": {"face": "(0 0 1)", "termination": "Mo, with C at 0.32 Å beneath it as cut"}, "method": {"name": "r²SCAN on a slab", "program": "our DFT code", "known_error": "In our r²SCAN tests, work functions were 0.2 eV too low on average and up to 0.7 (37 faces of 16 crystals), and five elements' mean surface energies within 21% of measurement; compounds' are untested."}, "notes": ["The surface stress is rough: in our test on one face of a metal, it went from 0.8 to 1.9 N/m with the mesh and the thickness.", "The cut breaks 20.8 Er–Mo (3.49 Å), 10.4 Mo–C (2.16 Å), 10.4 Mo–Mo (2.85 Å) and 5.2 Er–Er (3.63 Å) bonds per nm², for the two new faces together.", "The slab is bare and stoichiometric. A learned potential (PET-OMat) chose its cut and starting positions, from which r²SCAN relaxed it. A reconstruction may have been missed, and no other thickness was tried.", "The remaining notes are on the crystal's structure and ground state.", "Er is calculated as trivalent, with its 4f electrons held in the core, so their moment and levels are left out. Its PAW file is pslibrary's, regenerated with an added f projector that was set by agreement with VASP."], "caution": "The crystal's structure or ground state is in some doubt; see the notes after the results.", "values": {"surface_energy_J_per_m2": 1.98, "work_function_eV": 4.26, "tensile_surface_stress_averaged_over_directions_N_per_m": 0.4, "outer_atoms_move_out_from_slab_middle_A": {"Mo": -0.15}}, "structure": {"cell": {"a": 11.602, "b": 3.315, "c": 5.666, "beta": 111.92}, "sites": [["Er", "4i", 0.3894, 0, 0.1738], ["Mo", "4i", 0.1566, 0, 0.3265], ["C", "2a", 0, 0, 0], ["C", "4i", 0.2481, 0, 0.735]], "relaxed_in": "r²SCAN", "starting_structure": "a measured one from the Crystallography Open Database", "slab": {"atoms": 21, "thickness_A": 15.8, "surface_cell": {"a": 3.31, "b": 6.03, "gamma": 74.1}}}, "ground_state": {"method": "r²SCAN", "program": "our DFT code", "energy_above_hull_meV_per_atom": 0, "magnetic_order_without_4f_moments": "none"}, "notes_on_the_results": {"notes": ["The remaining notes are on the crystal's structure and ground state.", "Learned potentials relaxed some other structures of this formula and put them higher, and DFT didn't calculate them, so one may still be lower."]}, "run_times": {"this_property": ["The learned potential PET-OMat, first guess at the structure, which DFT may not use (7 atoms): 6 s on 4 vCPUs (Intel Xeon).", "The learned potential PET-OMat, screening and relaxations of candidate slabs, 3 runs (at most 112 atoms): from 31 s (1 face) to 4.5 min (15 faces) on 16 vCPUs (AMD EPYC), summing to 5.9 min.", "Our DFT code, r²SCAN relaxation in a fixed cell, 4 runs (cell with vacuum): from 31 s (21 atoms, 66 k-points, 6 steps) to 67 s (42 atoms, 44 k-points, 8 steps) on 16 vCPUs (AMD EPYC), summing to 3.2 min.", "Our DFT code, r²SCAN single point, 8 runs: from 21 s (7 atoms, 2,210 k-points) to 59 s (35 atoms, 81 k-points, cell with vacuum) on 16 vCPUs (AMD EPYC), summing to 4.6 min.", "Together these used 3.7 vCPU-hours.", "These runs were for 4 cuts of its faces together."]}}